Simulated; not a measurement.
{"formula": "Na2BaCuF8", "space_group": "P-1", "property": "Bader charges", "method": {"name": "r²SCAN, with Bader's analysis of the density", "program": "our DFT code", "known_error": "In our tests on over 100 crystals, our DFT code's and VASP's mean charges of an element differed by 0.01 e in the median, and by about 0.3 e at most, in perchlorates, where our DFT code's match a calculation with all the electrons."}, "notes": ["Sites are numbered by element in the order of the structure's list, and are given only where an element's atoms differ by 0.05 e or more.", "A Bader charge is not an oxidation state: in a salt it's usually smaller, and in an alloy it also counts how the atoms share the space.", "Our own script averages the atoms' charges, and gives any maximum of the density on a bond between two like atoms of a non-metal or metalloid to those atoms.", "The remaining notes are on the crystal's structure and ground state.", "r²SCAN can choose the wrong magnetic order, or give one to a crystal that really has none."], "caution": "The crystal's structure or ground state is in some doubt; see the notes after the results.", "structure": {"cell": {"a": 4.562, "b": 5.36, "c": 6.716, "alpha": 88.35, "beta": 72.64, "gamma": 83}, "sites": [["Na", "2i", 0.324, 0.5326, 0.3289], ["Ba", "1a", 0, 0, 0], ["Cu", "1f", 0.5, 0, 0.5], ["F", "2i", 0.1731, 0.2535, 0.6151], ["F", "2i", 0.2838, 0.492, 0.0041], ["F", "2i", 0.2617, 0.7471, 0.6303], ["F", "2i", 0.3964, 0.9765, 0.245]], "relaxed_in": "r²SCAN", "starting_structure": "a calculated one from the Alexandria database"}, "values": {"mean_charges_e": {"Na": 0.91, "Ba": 1.76, "Cu": 1.72, "F": -0.66}, "charges_of_unlike_sites_e": {"F1": -0.73, "F2": -0.45, "F3": -0.73, "F4": -0.74}, "mean_basin_volumes_Å3": {"Na": 7.9, "Ba": 22.8, "Cu": 7.0, "F": 13.7}}, "ground_state": {"method": "r²SCAN", "program": "our DFT code", "energy_above_hull_meV_per_atom": 17, "magnetic_order": "antiferromagnetic"}, "notes_on_the_results": {"notes": ["The remaining notes are on the crystal's structure and ground state.", "A non-collinear magnetic order, of which none was calculated, is likely to be lower.", "Without a U, the gap in r²SCAN of a compound with moments on an open d shell can be several times too narrow."]}, "run_times": {"this_property": ["Our DFT code, r²SCAN single point with Bader charges (24 atoms, 140 k-points, spin-polarised): 41 s on 16 vCPUs (Intel Xeon)."]}}